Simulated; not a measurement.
{"material": "amorphous SiO₂/largely crystalline HfO₂ with an oxide layer of 75% Ac and 25% Eu", "family": "dipole layers between amorphous silica and largely crystalline hafnia", "design": {"dopant": "Eu", "codopant": "Ac", "share": 75}, "added_cations_1e14_per_cm2": {"Ac": 5.44, "Eu": 1.81}, "method": "Learned potentials made this structure. NEP89 quenched the two films, and PET-MAD relaxed them, and then, with every mass set to 25 u, melted the middle of the stack at 5000 K, held it at 3200 K for 4.5 ps, cooled it to 1400 K in 9 ps and then to 100 K, and relaxed it. r²SCAN in VASP at 420 eV (PAW, Γ point, dipole correction) then relaxed it for up to 12 steps, towards 0.12 eV/Å. Atoms tagged 0 stayed where the potentials put them, and those tagged 2 moved as one body. A threshold shift is the vacuum step of a blank, which is the same stack with a layer of HfO₂, less this stack's. The learned potential is poor for open 4f shells, so it melted Y in place of Eu, and only the DFT relaxation tells the two apart. There Eu is trivalent, with its 4f electrons held in the core, so their levels are left out of the gap. Our DFT code has no PAW file of Eu, Gd or Yb with 4f in the core, so VASP calculated these cells. The undoped ones are our DFT code's.", "check_against_measurements": "This method missed its check: for six elements, differences between mean shifts were 0.32 V off, where 0.25 was allowed and predicting no change gives 0.44. That supports a large change's direction, and not its size. The other quantities are unchecked. No measured shift was compared for Ac. No measured shift was compared for Eu.", "limits": "There is no silicon channel, gate metal or fixed charge, and the layer was put at the interface by hand. The potentials have no explicit long-range electrostatics. PET-MAD's energies favour large dipoles more than r²SCAN's do, so it probably exaggerates differences between layers. The slab's free faces can set its gap. The melt's height is fixed by an assumed volume for each oxide, which the added thickness mostly repeats.", "note": "This is one small glass. Its step scatters from glass to glass by 0.6 to 1.2 V, depending on the layer, so only the mean of many is a prediction. A state's shares are of its weight inside VASP's PAW spheres, and another division would give other shares.", "zero_of_the_shifts": "The blank only adds HfO₂ to HfO₂, which should shift nothing, yet its vacuum step lies 0.26 ± 0.05 V from that of the stack with no layer, for an unknown cause. So the zero of these shifts is unsure by about that much, and those from the blank were mostly more negative than the measured ones.", "threshold_shift_of_all_cells_V": {"mean": -0.591, "standard_error": 0.068, "cells": 127, "mean_from_the_stack_with_no_layer": -0.326}, "r2SCAN": {"vacuum_step_hafnia_less_silica_eV": -1.315, "slab_gap_eV": 3.806, "highest_filled_state_shares": {"O": 0.98, "Si": 0.01, "Hf": 0.0, "Ac": 0.0, "Eu": 0.0}, "lowest_empty_state_shares": {"O": 0.13, "Si": 0.0, "Hf": 0.87, "Ac": 0.01, "Eu": 0.0}, "threshold_shift_V": -0.311, "largest_force_left_eV_per_angstrom": 0.163, "dopants": {"Ac": {"effective_coordination_number": 5.78, "oxygen_bond_angstrom": 2.562, "share_of_its_oxygens_on_Si": 0.45, "share_of_its_oxygens_on_Hf": 0.62}, "Eu": {"effective_coordination_number": 5.46, "oxygen_bond_angstrom": 2.315, "share_of_its_oxygens_on_Si": 0.6, "share_of_its_oxygens_on_Hf": 0.4}}, "Si_O_Si_bridges": 39, "oxygens_on_one_Si": 17, "O_O_bonds": 0}, "structure_from_the_learned_potentials": {"cell_angstrom": [10.5, 10.5, 30.0], "elements": "O Si O O O O O O O O O O O Si Si Si O O Si Si O O O O Si Si O Si Si O Si O Si O O O O Si O Si Si O O O Si O O O O O Si O O O O O O O Si O Si O Si O O Si Si Si Si O O O O Hf O O O Hf O O O Hf O O Hf O O Hf Hf O O Hf O O O O Hf O O O O Hf Hf O Hf O Hf Hf O Hf O O O Hf O O Hf O O Hf O O O Hf Hf O Hf O O O O Hf Hf O O Hf O O O O O Hf O O O Ac O O O Ac O Ac O O O O Eu O Ac Ac O O Ac Eu", "tags": "10011000111011110011001000001110011011000111110101101001111000011100110012112122211122112221111112212122222121121222112122112111221221122111222111111111111111111111", "positions_angstrom": [[9.648, 10.142, 12.195], [8.002, 7.991, 6.313], [7.133, 3.147, 7.684], [7.891, 6.621, 9.813], [1.002, 5.526, 10.462], [8.863, 3.274, 5.776], [6.727, 7.056, 5.926], [1.797, 2.548, 8.763], [10.424, 6.013, 14.559], [4.415, 4.595, 12.852], [3.402, 6.436, 11.181], [3.029, 1.208, 6.849], [1.229, 8.975, 11.266], [8.319, 10.288, 13.151], [0.09, 4.602, 11.447], [4.768, 5.888, 11.917], [7.755, 9.486, 5.651], [6.931, 1.698, 5.427], [3.849, 3.227, 12.118], [3.121, 1.216, 14.394], [6.109, 5.636, 8.059], [7.339, 0.576, 7.787], [10.455, 3.158, 10.682], [2.779, 5.827, 8.665], [5.842, 5.8, 6.472], [6.678, 1.872, 8.554], [9.803, 2.257, 8.232], [6.895, 0.259, 6.229], [4.691, 9.034, 9.726], [3.411, 8.134, 14.129], [0.878, 4.708, 14.306], [10.271, 7.116, 8.444], [10.006, 3.238, 6.913], [6.98, 8.496, 17.898], [5.093, 2.293, 11.698], [5.298, 10.439, 6.231], [5.728, 5.396, 10.661], [6.741, 2.253, 11.76], [10.113, 4.796, 7.359], [2.876, 5.554, 7.065], [8.895, 7.682, 9.103], [7.087, 2.06, 10.12], [7.292, 3.468, 12.653], [5.505, 7.728, 9.427], [10.431, 9.783, 10.814], [0.381, 3.387, 15.108], [8.03, 8.326, 7.898], [3.097, 3.882, 10.79], [1.516, 6.285, 6.48], [9.071, 0.274, 14.489], [8.072, 9.251, 16.886], [4.183, 9.732, 8.397], [7.22, 0.844, 12.488], [0.881, 2.665, 6.264], [4.234, 6.1, 6.341], [9.315, 8.88, 10.059], [5.628, 6.929, 12.757], [7.448, 8.938, 13.333], [2.578, 5.361, 10.224], [3.01, 3.944, 6.871], [10.464, 6.344, 7.02], [6.355, 4.455, 5.657], [4.367, 0.51, 7.434], [1.084, 4.413, 12.749], [0.312, 0.628, 9.987], [6.343, 6.305, 9.486], [2.219, 2.569, 7.183], [7.271, 3.165, 6.071], [0.351, 2.153, 9.472], [4.56, 9.578, 11.152], [9.401, 7.14, 6.014], [5.075, 1.674, 8.337], [5.93, 6.393, 15.774], [9.129, 10.168, 24.145], [1.2, 10.09, 19.609], [2.242, 7.142, 18.926], [5.629, 8.705, 22.752], [10.407, 3.272, 19.154], [2.129, 0.928, 22.565], [2.13, 3.453, 22.753], [7.38, 0.962, 24.521], [7.068, 6.448, 17.332], [7.152, 10.465, 16.322], [0.478, 4.723, 17.593], [7.378, 7.586, 23.041], [3.878, 6.213, 24.513], [8.552, 7.892, 16.086], [1.903, 3.455, 16.659], [2.13, 10.17, 24.146], [3.88, 9.021, 24.573], [9.127, 0.922, 22.562], [5.534, 6.146, 20.382], [3.691, 10.206, 20.066], [6.875, 2.801, 16.811], [0.287, 1.977, 20.78], [7.431, 7.005, 20.835], [5.475, 1.046, 20.523], [3.88, 0.962, 24.516], [2.13, 8.703, 22.754], [9.388, 9.909, 17.612], [5.63, 6.179, 22.56], [2.469, 5.092, 19.39], [3.879, 2.338, 23.046], [9.129, 3.448, 22.757], [5.629, 4.922, 24.142], [7.376, 3.772, 24.571], [3.878, 7.589, 23.043], [2.197, 1.313, 20.385], [7.378, 9.02, 24.568], [5.102, 8.954, 18.917], [4.1, 7.726, 20.836], [0.381, 3.769, 24.571], [7.176, 2.118, 20.772], [5.63, 10.171, 24.145], [9.131, 8.7, 22.753], [0.377, 6.21, 24.521], [9.326, 6.131, 20.364], [4.049, 4.891, 20.478], [9.133, 6.172, 22.56], [2.126, 8.407, 20.39], [2.124, 6.177, 22.562], [3.88, 3.772, 24.571], [0.296, 7.706, 20.921], [10.09, 6.45, 16.691], [0.379, 7.583, 23.047], [5.08, 7.018, 18.528], [7.112, 3.125, 18.802], [8.42, 5.296, 16.299], [0.38, 9.019, 24.573], [7.379, 6.213, 24.513], [2.072, 2.95, 19.121], [2.129, 4.921, 24.144], [7.378, 2.335, 23.047], [0.612, 4.95, 20.257], [3.861, 2.179, 21.009], [0.38, 2.334, 23.045], [5.629, 3.455, 22.751], [8.733, 4.285, 19.757], [6.496, 5.06, 18.823], [1.058, 7.864, 16.253], [5.632, 0.929, 22.564], [9.129, 4.92, 24.145], [0.377, 0.96, 24.517], [9.185, 6.814, 18.486], [5.453, 1.854, 18.704], [9.01, 10.488, 20.118], [4.167, 9.703, 17.356], [2.265, 4.956, 15.133], [1.886, 0.165, 14.553], [1.412, 10.094, 17.017], [4.584, 0.493, 14.407], [8.974, 2.023, 15.954], [8.833, 2.009, 18.61], [2.979, 2.313, 13.17], [9.296, 5.352, 11.954], [6.517, 9.917, 20.011], [5.246, 9.127, 13.237], [3.214, 4.728, 17.56], [1.199, 8.429, 13.516], [3.627, 6.764, 16.163], [0.61, 1.945, 17.346], [3.186, 2.009, 15.883], [7.713, 5.676, 13.625], [5.351, 1.148, 16.554]]}, "structure_after_r2SCAN": {"cell_angstrom": [10.5, 10.5, 30.0], "elements": "O Si O O O O O O O O O O O Si Si Si O O Si Si O O O O Si Si O Si Si O Si O Si O O O O Si O Si Si O O O Si O O O O O Si O O O O O O O Si O Si O Si O O Si Si Si Si O O O O Hf O O O Hf O O O Hf O O Hf O O Hf Hf O O Hf O O O O Hf O O O O Hf Hf O Hf O Hf Hf O Hf O O O Hf O O Hf O O Hf O O O Hf Hf O Hf O O O O Hf Hf O O Hf O O O O O Hf O O O Ac O O O Ac O Ac O O O O Eu O Ac Ac O O Ac Eu", "tags": "10011000111011110011001000001110011011000111110101101001111000011100110012112122211122112221111112212122222121121222112122112111221221122111222111111111111111111111", "positions_angstrom": [[9.834, 10.105, 12.131], [8.002, 7.991, 6.313], [7.133, 3.147, 7.684], [7.872, 6.636, 9.798], [0.959, 5.386, 10.267], [8.863, 3.274, 5.776], [6.727, 7.056, 5.926], [1.797, 2.548, 8.763], [10.307, 6.145, 14.355], [4.465, 4.582, 12.788], [3.318, 6.404, 11.189], [3.029, 1.208, 6.849], [1.312, 8.887, 11.004], [8.486, 10.153, 13.071], [0.042, 4.566, 11.334], [4.732, 5.905, 11.869], [7.755, 9.486, 5.651], [6.931, 1.698, 5.427], [3.926, 3.231, 12.004], [3.007, 1.296, 14.144], [6.109, 5.636, 8.059], [7.339, 0.576, 7.787], [10.447, 3.052, 10.711], [2.779, 5.827, 8.665], [5.842, 5.8, 6.472], [6.678, 1.872, 8.554], [9.803, 2.257, 8.232], [6.895, 0.259, 6.229], [4.688, 9.045, 9.734], [3.49, 8.249, 14.025], [0.808, 4.868, 14.127], [10.271, 7.116, 8.444], [10.006, 3.238, 6.913], [6.868, 8.788, 17.643], [5.186, 2.27, 11.709], [5.298, 10.439, 6.231], [5.689, 5.384, 10.62], [6.836, 2.165, 11.779], [10.113, 4.796, 7.359], [2.876, 5.554, 7.065], [8.895, 7.682, 9.103], [7.126, 2.028, 10.114], [7.425, 3.3, 12.75], [5.47, 7.724, 9.428], [10.511, 9.739, 10.691], [0.292, 3.538, 14.892], [8.03, 8.326, 7.898], [3.193, 3.873, 10.671], [1.516, 6.285, 6.48], [9.199, 0.132, 14.447], [7.925, 9.46, 16.534], [4.183, 9.732, 8.397], [7.313, 0.687, 12.431], [0.881, 2.665, 6.264], [4.234, 6.1, 6.341], [9.289, 8.898, 10.037], [5.598, 6.995, 12.618], [7.681, 8.754, 13.175], [2.559, 5.322, 10.189], [3.01, 3.944, 6.871], [10.464, 6.344, 7.02], [6.355, 4.455, 5.657], [4.367, 0.51, 7.434], [1.108, 4.561, 12.593], [0.362, 0.579, 9.872], [6.325, 6.316, 9.482], [2.219, 2.569, 7.183], [7.271, 3.165, 6.071], [0.36, 2.122, 9.458], [4.6, 9.635, 11.147], [9.401, 7.14, 6.014], [5.075, 1.674, 8.337], [5.879, 6.69, 15.582], [8.995, 10.391, 23.825], [1.087, 10.28, 19.299], [2.136, 7.285, 18.673], [5.495, 8.927, 22.432], [10.266, 3.45, 18.849], [1.995, 1.15, 22.245], [1.996, 3.675, 22.433], [7.246, 1.184, 24.201], [6.995, 6.723, 17.128], [6.947, 10.535, 15.785], [0.413, 4.938, 17.376], [7.244, 7.808, 22.722], [3.744, 6.435, 24.193], [8.443, 8.031, 15.899], [1.807, 3.629, 16.444], [1.996, 10.392, 23.826], [3.746, 9.243, 24.253], [8.993, 1.144, 22.242], [5.415, 6.329, 20.083], [3.59, 10.45, 19.812], [6.751, 2.973, 16.523], [0.167, 2.177, 20.486], [7.3, 7.206, 20.551], [5.334, 1.32, 20.216], [3.746, 1.185, 24.196], [1.996, 8.925, 22.434], [9.17, 10.209, 17.29], [5.496, 6.401, 22.24], [2.324, 5.241, 19.146], [3.745, 2.56, 22.726], [8.995, 3.67, 22.437], [5.495, 5.144, 23.822], [7.242, 3.994, 24.252], [3.744, 7.811, 22.723], [2.072, 1.494, 20.078], [7.244, 9.242, 24.248], [5.01, 9.175, 18.717], [3.979, 7.961, 20.54], [0.246, 3.992, 24.252], [7.019, 2.397, 20.496], [5.496, 10.393, 23.825], [8.997, 8.922, 22.434], [0.242, 6.433, 24.202], [9.223, 6.298, 20.084], [3.904, 5.129, 20.231], [8.999, 6.394, 22.241], [1.999, 8.607, 20.066], [1.99, 6.399, 22.243], [3.746, 3.994, 24.251], [0.192, 7.905, 20.634], [10.006, 6.623, 16.476], [0.245, 7.805, 22.727], [5.038, 7.246, 18.284], [6.989, 3.35, 18.493], [8.318, 5.479, 16.137], [0.246, 9.241, 24.253], [7.245, 6.436, 24.193], [1.938, 3.126, 18.841], [1.995, 5.143, 23.825], [7.244, 2.557, 22.727], [0.462, 5.126, 20.002], [3.705, 2.404, 20.716], [0.246, 2.556, 22.726], [5.495, 3.677, 22.431], [8.611, 4.508, 19.414], [6.369, 5.266, 18.578], [0.95, 8.006, 16.012], [5.498, 1.151, 22.244], [8.995, 5.142, 23.825], [0.243, 1.182, 24.197], [9.115, 7.047, 18.262], [5.311, 2.14, 18.436], [8.878, 10.707, 19.789], [4.065, 9.859, 17.158], [2.169, 5.146, 14.972], [1.811, 0.219, 14.233], [1.147, 10.338, 16.634], [4.492, 0.646, 14.186], [8.798, 2.193, 15.567], [8.677, 2.23, 18.317], [2.896, 2.374, 12.926], [9.235, 5.301, 11.803], [6.401, 10.203, 19.751], [5.387, 9.207, 13.252], [3.126, 4.867, 17.367], [1.292, 8.41, 13.305], [3.533, 6.998, 16.096], [0.428, 2.201, 17.112], [2.967, 2.102, 15.635], [7.702, 5.877, 13.551], [5.192, 1.322, 16.287]]}, "run_times": ["melt and quench of 2 cells with the learned potential PET-MAD, 64 runs (164 atoms): 3,180 to 7,196 s each on 4 vCPUs (AMD EPYC).", "r²SCAN relaxation in VASP, 128 runs (164 atoms): 1,221 to 12,076 s each on 16 vCPUs (AMD EPYC, Intel Xeon).", "HSE06 single point in VASP, 4 runs (164 atoms): 1,514 to 2,201 s each on 16 vCPUs (AMD EPYC)."]}